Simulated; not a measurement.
{"formula": "Sc2SbSe", "space_group": "Pmmn", "property": "plasma frequency and Fermi velocity", "method": {"name": "r²SCAN", "program": "The DFT code and BoltzTraP2 26.3.1", "known_error": "In our tests on 28 metals, its plasma frequencies missed the measured ones by 13% in the median and were mostly too high, most of all in the magnets Fe and FeSn, at 1.7 and 2.6 times the measured."}, "notes": ["BoltzTraP2 interpolated the bands from 192 irreducible k-points. The sums over the Fermi surface are at 300 K, without spin–orbit coupling. The plasma frequency is Drude's, unscreened. All electrons are taken to have one mean free path λ, which isn't calculated. Correlations that make electrons heavier are left out."], "caution": "The crystal's structure or ground state is in some doubt; see the notes after the results.", "values": {"plasma_frequency_eV": 3.3, "rms_fermi_velocity_1e5_m_per_s": 4.76, "resistivity_times_mean_free_path_1e-16_ohm_m2": 21.8, "lowest_plasma_frequency_eV": 2.79, "highest_plasma_frequency_eV": 3.97, "resistivity_times_mean_free_path_along_best_axis_1e-16_ohm_m2": 14.7, "resistivity_times_mean_free_path_along_worst_axis_1e-16_ohm_m2": 30.5}, "structure": {"origin_choice": 2, "cell": {"a": 4.016, "b": 6.66, "c": 6.992}, "sites": [["Sc", "4e", 0.25, 0.0021, 0.2383], ["Sb", "2a", 0.25, 0.25, 0.5827], ["Se", "2b", 0.25, 0.75, 0.9197]], "relaxed_in": "r²SCAN", "starting_structure": "a calculated one from the Open Quantum Materials Database"}, "ground_state": {"method": "r²SCAN", "program": "dft", "energy_above_hull_meV_per_atom": 33, "magnetic_order": "none"}, "notes_on_the_results": {"notes": ["The plasma frequency is 3.97 eV along b, 3.02 along c and 2.79 along a, with a root mean square of 3.30. On their own k-mesh, these sums have 0.43 states per eV and atom at the Fermi level.", "The resistivity times λ is 14.7 × 10⁻¹⁶ Ω m² along b, 27.0 along c and 30.5 along a, with a harmonic mean of 21.8.", "The remaining notes are on the crystal's structure and ground state.", "The crystal lies 33 meV per atom above another structure of this formula, one built by analogy with a form of Sc₂SbS, in space group Pnma."]}, "run_times": {"this_property": ["r²SCAN single point with band energies (8 atoms, 224 k-points, bands at 81 k-points): 18 s on 4 vCPUs (AMD EPYC).", "r²SCAN single point with band energies, 2 runs (8 atoms, 224 k-points): 10 s (bands at 192 k-points) and 13 s (bands at 320 k-points) on 16 vCPUs (AMD EPYC).", "BoltzTraP2, band interpolation and Boltzmann transport, 2 runs (8 atoms, 4 bands): 2 s (81 irreducible k-points) and 2 s (192 irreducible k-points) on 4 vCPUs (Intel Xeon).", "Together these used 7.6 vCPU-minutes."]}}